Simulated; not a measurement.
{"material": "amorphous HfO₂", "defect": "Ir in place of Hf", "method": "These results are calculated by density functional theory, in the hybrid HSE06 unless a key names another functional. The film is modelled by 6 periodic cells, with no surface, which were chosen from 12 for a low energy and a wide gap. First the learned potential PET-MAD-S 1.6 quenched them from the melt at about 70 K/ps, with springs to keep hot anions from pairing. r²SCAN then aged each by keeping whichever of over 100 local disturbances lowered it, and r²SCAN+rVV10 relaxed it to zero stress. Plain r²SCAN then relaxed its atoms once more. Each site is a random Hf atom of a cell. The film only relaxes about the defect, and isn't melted or annealed with it, so an impurity that was there during growth may be bonded otherwise. Our plane-wave PAW DFT code relaxed each charge at fixed volume and spin, first in r²SCAN (500 eV) from distorted starts and from the neighbouring charges' structures, and then in HSE06 (450 eV) from the best of those, at Γ. Spin–orbit coupling and zero-point motion are left out. Charged cells have Kumagai and Oba's correction, and vertical levels that of Gake et al., both in our own code, with the film's dielectric constants from perturbation theory in r²SCAN, at Γ in one to three of its cells.", "known_error": "In our tests, mostly on vacancies, H and main-group guests in oxides and nitrides, a site's thermodynamic level in HSE06 moved by 0.05 eV in VASP at the same structures (root mean square), by 0.2 in a cell four times as large, and by 0.2 with 60% more starts, which moved a mean of six sites by 0.1. Most hardly moved, and a few by 1 eV or more. Those starts moved HSE06's vertical levels by 0.4 eV, and formation energies in both HSE06 and r²SCAN by 0.2, apart from two sites in Si₃N₄. Where we compared them, HSE06's gaps of such cells lay from about 1.5 eV under measured ones (SiO₂ and AlN) to about 1 over (Nb₂O₅), so whether a level near an edge is in a real film's gap isn't settled.", "check_against_measurements": "In HSE06, eleven vertical levels in amorphous oxides were 0.9 eV from measured absorption, photoemission and detrapping energies (root mean square), which misses our bar of 0.6, though an absorption also has the attraction that these leave out. The error in a change was 1.2 eV, against 2.1 for predicting none. HSE06's thermodynamic levels in two silicate glasses failed against redox potentials in melts: under 80% of pairs were in order, and changes were worse than predicting none. A melt compensates each charge and these cells don't, and the errors follow the defect's charge, by about 1 eV for each unit.", "definitions": "A level is the Fermi level at which two relaxed charges are equal in energy, whatever barrier lies between them. A vertical level keeps the atoms of its first charge, and has no attraction between electron and hole. Each method's edges are its own highest filled and lowest empty levels of the same cell with nothing added. They can be tail states, and they and the film's own traps can lie on the miscoordinated atoms that a fast quench leaves. U is the level at which a charge gains an electron less that at which it loses one. It is given only at sites where every carrier is on or beside the defect, and the spin on the Ir changes in both steps with no bond between anions made or broken, so its mean needn't be the difference of the mean levels. A carrier counts as spread if under about half of it lies in a sphere of 15 atoms' volume. So small a cell can't hold a shallow, hydrogen-like state. A state with no unpaired electron is spin-restricted. Each method has its own state of each charge, which is the lowest that it found, except that one with a spread carrier has to be 0.7 eV lower to count, and one with a carrier trapped elsewhere 0.5 eV. Charges that weren't tried can be lower, as the film itself can trap further carriers. A bond is any contact within 0.45 Å of the covalent radii's sum that no third atom bridges at over 80°. Formation energies have the Fermi level at the method's own valence edge, and exchange atoms with fcc Ir and hcp Hf. They leave out what the glass itself gained, where undoing the defect shows a gain. If the Ir held all the change, its formal valence would be the charge plus 4. An atom's spin or share is that in its Voronoi cell.", "charges_tried": ["+1", "0", "−1", "−2", "−3"], "site": "3 of 6", "place_angstrom": [8.44, 3.49, 8.12], "bonds_of_the_Hf_that_was_there_in_r2scan": "O at 2.02, O at 2.02, O at 2.02, O at 2.10, O at 2.15, O at 2.29 Å", "the_host_cells_atoms_by_number_of_bonds_in_r2scan": {"Hf": {"5": 1, "6": 13, "7": 21, "8": 1}, "O": {"2": 1, "3": 49, "4": 21, "5": 1}}, "structure_before_relaxing_made_from_the_r2scan_host": {"lattice_angstrom": [[10.938, -0.028, -0.03], [-0.025, 11.198, -0.152], [-0.032, -0.155, 10.97]], "positions_angstrom": {"Hf1": [6.68, 6.66, 3.52], "Hf2": [5.98, 1.16, 1.39], "Hf3": [10.53, 9.28, 6.73], "Hf4": [8.79, 0.35, 9.76], "Hf5": [5.12, 8.15, 1.07], "Hf6": [5.06, 5.29, 9.14], "Hf7": [2.03, 9.23, 1.51], "Hf8": [10.78, 1.2, 7.3], "Hf9": [0.88, 11.02, 4.26], "Hf10": [2.1, 4.07, 8.31], "Hf11": [7.64, 8.37, 9.2], "Hf12": [6.44, 10.15, 6.79], "Hf13": [2.28, 2.23, 1.56], "Hf14": [10.41, 8.07, 0.11], "Hf15": [1.04, 5.84, 5.53], "Hf16": [5.57, 2.1, 8.78], "Hf17": [10.15, 6.3, 8.27], "Hf18": [4.31, 5.18, 5.21], "Hf19": [4.87, 4.41, 1.29], "Hf20": [6.79, 6.37, 6.71], "Hf21": [10.22, 4.42, 2.96], "Hf22": [9.7, 7.99, 3.35], "Hf23": [2.2, 5.89, 10.92], "Hf24": [1.15, -0.02, 10.28], "Hf25": [4.48, 10.11, 9.85], "Hf26": [7.17, 3.62, 3.73], "Hf27": [3.73, 8.35, 4.34], "Hf28": [1.99, 2.65, 5.27], "Hf29": [8.8, 1.16, 4.87], "Hf30": [8.14, 5.59, 0.51], "Hf31": [3.17, 10.43, 6.83], "Hf32": [6.45, 10.24, 3.34], "Hf33": [9.12, 10.87, 1.59], "Hf34": [5.0, 1.33, 5.14], "Hf35": [10.64, 3.07, 10.77], "O36": [4.13, 3.11, 4.81], "O37": [10.12, 0.3, 3.44], "O38": [2.72, 10.81, 8.86], "O39": [5.93, 8.7, 10.24], "O40": [3.45, 8.84, 10.97], "O41": [2.77, 8.72, 6.07], "O42": [6.44, 3.84, 8.11], "O43": [6.55, 6.6, 8.76], "O44": [6.88, 2.2, 5.1], "O45": [9.47, 10.98, 6.2], "O46": [2.85, 4.48, 1.15], "O47": [9.28, 4.02, 1.08], "O48": [10.67, 6.25, 3.95], "O49": [9.57, 6.83, 1.56], "O50": [7.49, 10.39, 8.51], "O51": [5.23, 0.78, 10.31], "O52": [7.72, 0.53, 11.42], "O53": [2.3, 9.81, 3.5], "O54": [0.19, 7.32, 6.65], "O55": [2.79, 6.46, 4.64], "O56": [10.61, 10.83, 8.56], "O57": [3.47, 7.97, 2.3], "O58": [5.57, 10.28, 1.34], "O59": [8.95, 9.64, -0.3], "O60": [5.37, 0.91, 7.2], "O61": [8.14, 7.46, 4.57], "O62": [7.1, 8.33, 7.02], "O63": [10.7, 9.17, 4.68], "O64": [1.09, 4.36, 10.06], "O65": [9.1, 3.02, 3.86], "O66": [0.47, 6.8, 9.77], "O67": [8.19, 9.33, 2.62], "O68": [4.89, 10.07, 5.2], "O69": [5.29, 7.09, 5.11], "O70": [1.27, 7.32, 1.15], "O71": [0.41, 4.92, 7.39], "O72": [1.51, 1.97, 10.61], "O73": [8.54, 5.43, 7.22], "O74": [4.37, 6.29, 0.14], "O75": [7.69, 0.67, 2.88], "O76": [10.01, 2.09, 9.04], "O77": [4.01, 3.38, 8.98], "O78": [9.32, 4.5, 9.63], "O79": [0.77, 4.07, 4.46], "O80": [5.13, 5.16, 3.13], "O81": [9.46, 8.28, 8.15], "O82": [4.26, 2.41, 1.27], "O83": [7.54, 1.86, 9.11], "O84": [6.68, 6.8, 1.4], "O85": [0.9, 9.48, -0.3], "O86": [7.26, 10.9, 5.1], "O87": [6.61, 5.03, 5.09], "O88": [9.15, 2.34, 6.62], "O89": [2.61, 4.49, 6.27], "O90": [5.66, 8.41, 3.12], "O91": [1.95, 1.58, 3.46], "O92": [3.05, 0.81, 5.67], "O93": [2.23, 11.33, 0.97], "O94": [5.2, 0.71, 3.31], "O95": [0.23, 1.56, 5.35], "O96": [3.02, 5.78, 8.99], "O97": [1.09, 10.68, 6.47], "O98": [4.92, 5.58, 7.08], "O99": [10.31, 0.84, 0.31], "O100": [0.56, 3.38, 1.78], "O101": [10.72, 9.29, 1.93], "O102": [6.3, 4.62, -0.23], "O103": [8.11, 5.24, 2.87], "O104": [4.79, 9.66, 7.92], "O105": [6.48, 3.09, 1.97], "O106": [8.74, 6.89, 10.13], "O107": [1.59, 2.31, 7.4], "Ir108": [8.44, 3.49, 8.12]}}, "gap_in_hse06_ev": 5.76, "gap_in_r2scan_ev": 4.62, "levels": [{"charges": "+1/0", "above_valence_edge_in_hse06_ev": 1.93, "below_conduction_edge_in_hse06_ev": 3.83, "above_valence_edge_in_r2scan_ev": 1.38}, {"charges": "0/−1", "above_valence_edge_in_hse06_ev": 2.78, "below_conduction_edge_in_hse06_ev": 2.98, "above_valence_edge_in_r2scan_ev": 2.14}, {"charges": "−1/−2", "above_valence_edge_in_hse06_ev": 4.64, "below_conduction_edge_in_hse06_ev": 1.12, "above_valence_edge_in_r2scan_ev": 3.69}, {"charges": "−2/−3", "above_valence_edge_in_hse06_ev": 4.32, "below_conduction_edge_in_hse06_ev": 1.43, "above_valence_edge_in_r2scan_ev": 3.36}, {"charges": "−1/−3", "above_valence_edge_in_hse06_ev": 4.48, "below_conduction_edge_in_hse06_ev": 1.27, "above_valence_edge_in_r2scan_ev": 3.52}], "vertical_levels": [{"from_charge": "+1", "to_charge": "0", "above_valence_edge_in_hse06_ev": 2.88, "below_conduction_edge_in_hse06_ev": 2.88}, {"from_charge": "0", "to_charge": "+1", "above_valence_edge_in_hse06_ev": 1.03, "below_conduction_edge_in_hse06_ev": 4.73}, {"from_charge": "0", "to_charge": "−1", "above_valence_edge_in_hse06_ev": 3.78, "below_conduction_edge_in_hse06_ev": 1.98}, {"from_charge": "−1", "to_charge": "0", "above_valence_edge_in_hse06_ev": 1.79, "below_conduction_edge_in_hse06_ev": 3.97}, {"from_charge": "−2", "to_charge": "−1", "above_valence_edge_in_hse06_ev": 2.51, "below_conduction_edge_in_hse06_ev": 3.25}, {"from_charge": "−2", "to_charge": "−3", "above_valence_edge_in_hse06_ev": 6.02, "below_conduction_edge_in_hse06_ev": -0.26, "notes_on_hse06": ["Here it lies within the conduction band."]}, {"from_charge": "−3", "to_charge": "−2", "above_valence_edge_in_hse06_ev": 3.15, "below_conduction_edge_in_hse06_ev": 2.6}], "u_by_charge_in_hse06_ev": {"0": 0.84, "−1": 1.87, "−2": -0.32}, "gained_by_the_glass_itself_in_hse06_ev": 0.12, "gained_by_the_glass_itself_in_r2scan_ev": 0.08, "states_in_hse06": [{"charge": "+1", "unpaired_electrons": 2, "carriers": "on or beside the defect", "lowest_of_the_charges_tried_at_fermi_levels": "below 1.93 eV", "formation_energy_in_r2scan_ev": 8.69, "correction_included_in_hse06_ev": 0.0, "bonds_of_the_added_Ir": "O at 1.90, O at 1.91, O at 1.91, O at 1.93, O at 2.08, O at 2.09 Å", "atoms_with_most_spin": [{"atom": "Ir108", "spin": 1.16}, {"atom": "O88", "spin": 0.27, "from_the_added_atom_angstrom": 1.9, "bonds": "Ir at 1.91, Hf at 2.17, Hf at 2.29 Å"}, {"atom": "O78", "spin": 0.24, "from_the_added_atom_angstrom": 1.9, "bonds": "Ir at 1.90, Hf at 2.16, Hf at 2.49 Å"}, {"atom": "O42", "spin": 0.15, "from_the_added_atom_angstrom": 1.9, "bonds": "Ir at 1.91, Hf at 2.21, Hf at 2.44, Hf at 2.54 Å"}], "other_minima": [{"uncorrected_energy_over_this_in_hse06_ev": 0.17, "unpaired_electrons": 0}, {"uncorrected_energy_over_this_in_hse06_ev": 0.26, "unpaired_electrons": 0}], "unpaired_electrons_tried_in_either_method": [0, 2, 4], "starts": {"HSE06": 3, "r²SCAN": 10}, "largest_force_ev_per_angstrom": 0.016, "relaxed_positions_of_atoms_that_moved_over_0.15_angstrom": {"Hf6": [4.89, 5.26, 9.16], "Hf12": [6.41, 10.0, 6.8], "Hf17": [10.3, 6.44, 8.17], "Hf20": [6.88, 6.08, 6.91], "Hf23": [2.07, 5.83, 10.95], "Hf30": [8.31, 5.71, 0.63], "O42": [6.61, 3.87, 7.91], "O43": [6.55, 6.41, 8.97], "O46": [2.7, 4.39, 1.21], "O47": [10.07, 4.79, 1.04], "O49": [9.32, 7.22, 1.53], "O62": [7.05, 8.11, 7.12], "O64": [0.94, 4.33, 9.98], "O71": [0.47, 5.04, 7.28], "O73": [8.71, 5.27, 7.56], "O76": [10.06, 2.27, 9.0], "O77": [3.96, 3.37, 8.45], "O78": [8.51, 4.0, 10.11], "O80": [5.24, 4.99, 3.19], "O82": [4.22, 2.35, 1.44], "O83": [7.58, 1.74, 8.97], "O84": [6.56, 6.56, 1.34], "O87": [6.76, 5.06, 5.12], "O88": [8.97, 2.45, 6.74], "O100": [0.34, 2.94, 1.91], "O102": [5.56, 3.95, -0.56], "O105": [6.55, 3.13, 1.82], "O106": [8.89, 6.79, 10.04], "Ir108": [8.4, 3.36, 8.32]}}, {"charge": "0", "unpaired_electrons": 1, "carriers": "on or beside the defect", "lowest_of_the_charges_tried_at_fermi_levels": "above 1.93 eV and below 2.78 eV", "formation_energy_in_r2scan_ev": 10.07, "bonds_of_the_added_Ir": "O at 1.92, O at 1.96, O at 2.00, O at 2.02, O at 2.09, O at 2.16 Å", "atoms_with_most_spin": [{"atom": "Ir108", "spin": 0.67}, {"atom": "O42", "spin": 0.15, "from_the_added_atom_angstrom": 1.9, "bonds": "Ir at 1.92, Hf at 2.20, Hf at 2.42, Hf at 2.49 Å"}], "unpaired_electrons_tried_in_either_method": [1, 3, 5], "starts": {"HSE06": 1, "r²SCAN": 13}, "largest_force_ev_per_angstrom": 0.013, "relaxed_positions_of_atoms_that_moved_over_0.15_angstrom": {"Hf6": [4.9, 5.24, 9.15], "Hf12": [6.41, 10.0, 6.81], "Hf17": [10.29, 6.42, 8.17], "Hf19": [4.74, 4.31, 1.28], "Hf20": [6.9, 6.06, 6.91], "Hf23": [2.05, 5.82, 10.95], "Hf30": [8.35, 5.69, 0.63], "O42": [6.61, 3.89, 7.95], "O43": [6.53, 6.42, 8.97], "O46": [2.68, 4.38, 1.21], "O47": [10.17, 4.88, 1.06], "O49": [9.32, 7.24, 1.54], "O50": [7.45, 10.25, 8.51], "O62": [7.05, 8.1, 7.11], "O64": [0.94, 4.33, 9.96], "O71": [0.48, 5.03, 7.27], "O73": [8.7, 5.32, 7.52], "O76": [10.04, 2.24, 9.01], "O77": [3.96, 3.36, 8.45], "O78": [8.62, 3.96, 10.23], "O80": [5.23, 4.99, 3.17], "O82": [4.2, 2.35, 1.44], "O83": [7.56, 1.7, 8.98], "O84": [6.57, 6.56, 1.33], "O100": [0.3, 2.91, 1.9], "O102": [5.55, 3.93, -0.55], "O103": [8.21, 5.17, 2.77], "O105": [6.52, 3.12, 1.82], "O106": [8.9, 6.79, 10.05], "Ir108": [8.41, 3.35, 8.34]}}, {"charge": "−1", "unpaired_electrons": 0, "carriers": "on or beside the defect", "lowest_of_the_charges_tried_at_fermi_levels": "above 2.78 eV and below 4.48 eV", "formation_energy_in_r2scan_ev": 12.21, "correction_included_in_hse06_ev": 0.17, "bonds_of_the_added_Ir": "O at 1.97, O at 2.05, O at 2.08, O at 2.08, O at 2.11, O at 2.17 Å", "unpaired_electrons_tried_in_either_method": [0, 2, 4], "starts": {"HSE06": 2, "r²SCAN": 17}, "largest_force_ev_per_angstrom": 0.021, "relaxed_positions_of_atoms_that_moved_over_0.15_angstrom": {"Hf6": [4.9, 5.21, 9.15], "Hf11": [7.64, 8.21, 9.22], "Hf12": [6.41, 9.94, 6.8], "Hf17": [10.31, 6.41, 8.18], "Hf19": [4.73, 4.3, 1.29], "Hf20": [6.91, 5.96, 6.97], "Hf23": [2.04, 5.81, 10.95], "Hf30": [8.36, 5.67, 0.65], "O42": [6.53, 3.94, 7.95], "O43": [6.53, 6.4, 9.03], "O46": [2.66, 4.37, 1.23], "O47": [10.23, 4.93, 1.09], "O49": [9.32, 7.25, 1.55], "O50": [7.46, 10.21, 8.49], "O62": [7.03, 8.04, 7.12], "O64": [0.92, 4.33, 9.96], "O69": [5.23, 7.05, 4.95], "O71": [0.48, 5.02, 7.27], "O73": [8.73, 5.32, 7.56], "O74": [4.25, 6.19, 0.21], "O77": [3.94, 3.33, 8.46], "O78": [8.59, 3.9, 10.39], "O80": [5.23, 4.98, 3.18], "O82": [4.18, 2.33, 1.45], "O83": [7.59, 1.65, 8.97], "O84": [6.57, 6.56, 1.33], "O88": [8.99, 2.3, 6.64], "O90": [5.76, 8.37, 3.01], "O100": [0.26, 2.89, 1.89], "O102": [5.53, 3.91, -0.53], "O103": [8.21, 5.17, 2.78], "O106": [8.92, 6.76, 10.05], "Ir108": [8.44, 3.33, 8.39]}}, {"charge": "−2", "unpaired_electrons": 1, "carriers": "on or beside the defect", "formation_energy_in_r2scan_ev": 15.89, "correction_included_in_hse06_ev": 0.54, "bonds_of_the_added_Ir": "O at 2.00, O at 2.03, O at 2.16, O at 2.21, O at 2.37 Å", "atoms_with_most_spin": [{"atom": "Ir108", "spin": 0.8}], "unpaired_electrons_tried_in_either_method": [1, 3], "starts": {"HSE06": 2, "r²SCAN": 17}, "largest_force_ev_per_angstrom": 0.034, "relaxed_positions_of_atoms_that_moved_over_0.15_angstrom": {"Hf6": [4.89, 5.24, 9.13], "Hf8": [10.66, 1.31, 7.27], "Hf13": [2.19, 2.11, 1.61], "Hf16": [5.6, 2.27, 8.83], "Hf19": [4.71, 4.31, 1.29], "Hf20": [6.79, 6.17, 6.87], "Hf21": [10.37, 4.35, 3.0], "Hf23": [1.96, 5.75, 10.96], "Hf30": [8.42, 5.63, 0.7], "Hf35": [10.55, 3.06, 10.91], "O42": [6.41, 4.02, 7.95], "O43": [6.44, 6.52, 8.94], "O46": [2.64, 4.34, 1.24], "O47": [10.48, 5.07, 1.06], "O49": [9.34, 7.26, 1.59], "O62": [7.06, 8.18, 7.11], "O64": [0.91, 4.28, 9.91], "O67": [8.22, 9.44, 2.72], "O71": [0.44, 5.01, 7.24], "O73": [8.59, 5.46, 7.45], "O74": [4.23, 6.19, 0.23], "O77": [3.9, 3.35, 8.46], "O78": [8.59, 3.61, 11.03], "O79": [0.91, 4.09, 4.37], "O82": [4.17, 2.33, 1.42], "O83": [7.55, 1.77, 8.95], "O84": [6.6, 6.54, 1.32], "O90": [5.76, 8.36, 3.01], "O96": [2.89, 5.71, 9.09], "O98": [4.81, 5.68, 7.07], "O100": [0.26, 2.87, 1.9], "O102": [5.52, 3.94, -0.53], "O103": [8.26, 5.18, 2.8], "O106": [8.86, 6.72, 10.06], "Ir108": [8.33, 3.52, 8.37]}}, {"charge": "−3", "unpaired_electrons": 0, "carriers": "on or beside the defect", "lowest_of_the_charges_tried_at_fermi_levels": "above 4.48 eV", "formation_energy_in_r2scan_ev": 19.25, "correction_included_in_hse06_ev": 1.07, "bonds_of_the_added_Ir": "O at 1.97, O at 2.00, O at 2.11, O at 2.19, Hf at 3.43 Å", "other_minima": [{"uncorrected_energy_over_this_in_hse06_ev": 0.05, "unpaired_electrons": 0}, {"uncorrected_energy_over_this_in_hse06_ev": 0.73, "unpaired_electrons": 2}], "unpaired_electrons_tried_in_either_method": [0, 2, 4], "starts": {"HSE06": 4, "r²SCAN": 18}, "largest_force_ev_per_angstrom": 0.044, "relaxed_positions_of_atoms_that_moved_over_0.15_angstrom": {"Hf2": [5.91, 1.22, 1.02], "Hf3": [10.56, 9.14, 7.0], "Hf6": [5.2, 5.31, 9.07], "Hf9": [0.74, 10.7, 4.55], "Hf10": [2.28, 3.99, 8.3], "Hf12": [6.57, 10.5, 6.78], "Hf13": [2.33, 2.41, 1.5], "Hf14": [10.44, 7.9, 0.21], "Hf16": [5.89, 2.06, 8.62], "Hf17": [10.09, 5.92, 8.34], "Hf18": [4.42, 5.31, 5.21], "Hf20": [6.99, 6.54, 6.6], "Hf22": [9.67, 7.89, 3.48], "Hf26": [7.01, 3.53, 3.97], "Hf27": [3.88, 8.54, 4.34], "Hf29": [8.92, 1.19, 5.04], "Hf31": [3.25, 10.75, 6.93], "Hf32": [6.65, 10.42, 3.34], "Hf33": [9.34, 10.67, 1.59], "Hf34": [4.72, 1.32, 4.67], "O36": [4.93, 3.31, 4.86], "O37": [10.06, 0.17, 3.55], "O39": [5.72, 8.38, 10.03], "O41": [3.04, 9.05, 6.03], "O42": [6.45, 3.91, 8.31], "O43": [6.81, 6.51, 8.66], "O44": [6.88, 1.53, 4.53], "O45": [9.73, 10.96, 6.23], "O47": [9.2, 3.87, 1.14], "O48": [10.62, 6.19, 4.12], "O49": [9.69, 6.61, 1.72], "O50": [7.38, 10.31, 8.72], "O51": [4.99, 0.81, 10.03], "O52": [7.29, 1.57, 10.44], "O54": [0.45, 7.35, 6.8], "O55": [2.8, 6.61, 4.77], "O56": [10.57, 10.7, 8.63], "O58": [5.5, 10.36, 0.71], "O59": [8.85, 9.75, -0.24], "O60": [5.07, 1.02, 6.96], "O62": [7.04, 8.52, 7.04], "O63": [10.64, 8.97, 4.9], "O68": [5.14, 10.34, 4.97], "O69": [5.33, 7.26, 5.02], "O73": [8.59, 5.31, 7.02], "O75": [7.63, 0.43, 2.06], "O76": [10.05, 1.94, 9.11], "O77": [4.13, 3.38, 8.88], "O78": [9.46, 4.67, 9.85], "O80": [4.98, 5.42, 3.08], "O81": [9.36, 7.96, 8.12], "O82": [4.26, 2.5, 0.96], "O83": [7.61, 1.18, 7.69], "O85": [0.71, 9.53, -0.14], "O86": [7.69, 10.56, 5.05], "O87": [6.61, 5.23, 5.01], "O88": [9.64, 2.43, 6.48], "O89": [2.73, 4.4, 6.17], "O90": [5.74, 8.66, 2.99], "O91": [2.84, 2.31, 3.49], "O92": [2.92, 0.77, 5.45], "O93": [2.04, 11.42, 1.11], "O94": [5.12, 0.55, 2.9], "O95": [0.39, 1.44, 5.23], "O97": [1.15, 10.6, 6.63], "O98": [5.07, 5.76, 7.04], "O99": [10.1, 0.86, 0.36], "O101": [10.76, 9.12, 2.1], "O103": [7.95, 5.15, 2.85], "O104": [4.86, 9.89, 7.84], "O105": [6.27, 3.08, 2.17], "O106": [8.65, 7.01, 10.41], "O107": [1.72, 2.21, 7.39], "Ir108": [7.99, 3.21, 7.24]}}]}